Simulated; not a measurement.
{"formula": "CeIrAl4Si2", "space_group": "P4/mmm", "property": "orbital make-up of the electronic states", "method": {"name": "r²SCAN, with Löwdin's projections of the states", "program": "our DFT code", "known_error": "In our tests on 61 crystals, our DFT code and VASP agreed within 0.05 eV on a centre and 1 point on a share nine times in ten, but another choice of orbitals often changes a share by 10 to 60% of itself, and typically moves a centre by 0.1 eV, or by 0.3 for an early metal's d and 0.7 for a metal's p."}, "notes": ["Our DFT code projects the states on free atoms' orbitals, made orthogonal by Löwdin's method, and our own script averages over energy, so counts and shares are approximate.", "A shell's centre is the mean energy of the middle 80% of its filled states, over all its element's atoms, and its marks are the means around their 10% and 90% points. Its count includes its share of the bonds, so a formally empty shell has one too.", "Energies are from the Fermi level, and states are counted down to −12 eV, or −17 for Ce 5d, Al 3p and Si 3p. A shell may have gaps between its marks, so its centre is a mean and needn't be a level. Weight in a distant band can pull a mark far out, and the centre too.", "Densities of states are of both spins, and are converged to about 5%, except beside narrow peaks and in dips. Those at the Fermi level are averaged over about 0.1 eV, so beside a steep edge they take in its tail.", "The rest of the states lies in shells that aren't named, such as most elements' outer s, or in no orbital, as between the atoms. Most metals' empty p shells aren't projected on, so their neighbours' counts and shares take in part of that weight.", "The d shell of Ce is wide enough to take in part of the neighbours' states, so its weight in the filled states and at the Fermi level can be too high.", "These states are calculated without spin–orbit coupling, which would split Ce 4f and Ir 5d.", "The remaining notes are on the crystal's structure and ground state.", "r²SCAN leaves the 4f electron of trivalent Ce at the Fermi level, which can make an insulator a metal. A partly filled 4f shell has several states in r²SCAN, and a calculation can end in one that is up to 0.1 eV per atom above the lowest.", "r²SCAN can give a metal moments that are too large, or that the real one lacks, and can choose the wrong order."], "caution": "The crystal's structure or ground state is in some doubt; see the notes after the results.", "values": {"filled_shells": {"Ce 5d": {"electrons_per_atom": 2.2, "centre_eV": -3.24, "lower_mark_eV": -8.3, "upper_mark_eV": -0.7}, "Ce 4f": {"electrons_per_atom": 1.3, "centre_eV": -0.45, "lower_mark_eV": -1.8, "upper_mark_eV": -0.1}, "Ir 5d": {"electrons_per_atom": 8.3, "centre_eV": -3.61, "lower_mark_eV": -5.5, "upper_mark_eV": -2.0}, "Al 3p": {"electrons_per_atom": 2.0, "centre_eV": -4.22, "lower_mark_eV": -8.9, "upper_mark_eV": -0.9}, "Si 3p": {"electrons_per_atom": 2.9, "centre_eV": -3.88, "lower_mark_eV": -7.4, "upper_mark_eV": -1.3}}, "states_at_the_fermi_level_per_eV_per_atom": 0.31, "mean_states_per_eV_per_atom_in_ranges_from_the_fermi_level": {"−1.5 to 0 eV": 0.37, "−0.3 to 0 eV": 0.42, "0 to 0.3 eV": 0.29, "0 to 1.5 eV": 0.99}, "shares_at_the_fermi_level_percent": {"Ce 4f": 37, "Al 3p": 22, "Ce 5d": 12, "Si 3p": 12, "Ir 5d": 2, "the rest": 14}, "states_at_the_fermi_level_per_eV_per_atom_of_its_element": {"Ce 5d": 0.3, "Ce 4f": 0.92, "Ir 5d": 0.056, "Al 3p": 0.14, "Si 3p": 0.15}}, "structure": {"cell": {"a": 4.238, "c": 8.006}, "sites": [["Ce", "1a", 0, 0, 0], ["Ir", "1b", 0, 0, 0.5], ["Al", "4i", 0, 0.5, 0.3326], ["Si", "2h", 0.5, 0.5, 0.1428]], "relaxed_in": "r²SCAN", "starting_structure": "a calculated one from the Materials Project"}, "ground_state": {"method": "r²SCAN", "program": "our DFT code", "energy_above_hull_meV_per_atom": 0, "magnetic_order": "antiferromagnetic", "kind_of_order_is_decided_in_this_method": false}, "notes_on_the_results": {"notes": ["Within 1.5 eV of the Fermi level the density of states, per eV and atom and averaged over about 0.1 eV, is highest (2.11) at +1.30 eV. Within 1.5 eV of the Fermi level it is lowest (0.24) at −1.00 eV.", "The remaining notes are on the crystal's structure and ground state.", "The magnetic order is undecided, since the lowest states are too close to rank with confidence.", "In its magnetic order, a distortion strains the crystal by up to 0.4%, which is averaged out in the structure that is given."]}, "run_times": {"this_property": ["Our DFT code, r²SCAN single point with density of states (16 atoms, 180 k-points, 1,024-point k-mesh for the density of states, spin-polarised): 37 s on 16 vCPUs (AMD EPYC)."]}}